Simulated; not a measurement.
{"formula": "Tb3InS6", "space_group": "Pnnm", "property": "effective masses", "method": {"name": "r²SCAN without spin–orbit coupling or phonons, as the bare bands' conductivity masses, averaged over each edge's carriers at 300 K", "program": "Our DFT code and BoltzTraP2 26.3.1", "known_error": "We have no test with 4f electrons in the core, and in our tests against HSE06 with spin–orbit coupling, r²SCAN's mean masses were 8% off for the electrons of 12 semiconductors and 13% off for the holes of nine, which were mostly too light."}, "notes": ["A carrier's mass is the harmonic mean over directions.", "The distance to the next band is the least at one k-point, among the states within 0.1 eV of the edge.", "Spin–orbit coupling on its heavy atoms can change the masses markedly.", "Real 4f levels, which are left out, can lie within the gap, and then take the place of a band edge.", "The remaining notes are on the crystal's structure and ground state.", "Tb is calculated as trivalent, with its 4f electrons held in the core, so their moment and levels are left out. Its PAW file is pslibrary's, regenerated with an added f projector that was set by agreement with VASP.", "The gap in r²SCAN is typically 20 to 30% too narrow, by our tests."], "structure": {"cell": {"a": 13.525, "b": 16.493, "c": 3.856}, "sites": [["Tb", "4g", 0.2489, 0.1068, 0], ["Tb", "4g", 0.3106, 0.8539, 0], ["Tb", "4g", 0.4606, 0.2759, 0], ["In", "2a", 0, 0, 0], ["In", "2c", 0, 0.5, 0], ["S", "4g", 0.1122, 0.2536, 0], ["S", "4g", 0.1118, 0.8829, 0], ["S", "4g", 0.182, 0.7132, 0], ["S", "4g", 0.1917, 0.4796, 0], ["S", "4g", 0.4041, 0.5859, 0], ["S", "4g", 0.4798, 0.1046, 0]], "relaxed_in": "r²SCAN", "starting_structure": "a calculated one from the Materials Project"}, "values": {"electron_mass_mₑ": 0.55, "electron_masses_by_direction_mₑ": {"along c": 0.32, "along a": 0.6, "along b": 1.5}, "electron_density_of_states_mass_mₑ": 0.66, "effective_density_of_conduction_states_at_300_K_per_cm3": 1.3e+19, "conduction_bottom_at": "Γ", "distance_to_the_next_conduction_band_eV": 0.0, "hole_mass_mₑ": 1.4, "hole_masses_by_direction_mₑ": {"along b": 1.1, "along c": 1.6, "along a": 1.8}, "hole_density_of_states_mass_mₑ": 1.6, "effective_density_of_valence_states_at_300_K_per_cm3": 5.2e+19, "valence_top_at": "Γ", "distance_to_the_next_valence_band_eV": 0.0}, "ground_state": {"method": "r²SCAN", "program": "our DFT code", "energy_above_hull_meV_per_atom": 0, "magnetic_order_without_4f_moments": "none"}, "notes_on_the_results": {"notes": ["The remaining notes are on the crystal's structure and ground state.", "The crystal's relaxation began in space group P2_12_12 with 40 atoms in the primitive cell, and ended within 0.03 Å of the higher symmetry of space group Pnnm."]}, "run_times": {"this_property": ["Our DFT code, r²SCAN single point with band energies, 6 runs (40 atoms, 12 k-points): from 29 s (bands at 22 k-points) to 4.4 min (bands at 320 k-points) on 16 vCPUs (AMD EPYC), summing to 15 min.", "BoltzTraP2, band interpolation and Boltzmann transport (40 atoms, 12 bands, 440 irreducible k-points): 12 s on 4 vCPUs (AMD EPYC).", "Together these used 4.0 vCPU-hours."]}}